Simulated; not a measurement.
{"formula": "Ni8Sn2Ge", "space_group": "Immm", "property": "band gap", "method": {"name": "HSE06, without phonons or spin–orbit coupling", "program": "dft", "known_error": "In our tests HSE06 closed several narrow gaps, of up to 0.3 eV, and an optical one of 0.75 eV. A zero can also be false where the real crystal has a lower symmetry."}, "values": {"band_gap_eV": 0.0, "band_gap_with_spin_orbit_eV": null}, "structure": {"cell": {"a": 4.195, "b": 5.388, "c": 12.515}, "sites": [["Ni", "4g", 0, 0.2371, 0], ["Ni", "4i", 0, 0, 0.1763], ["Ni", "8l", 0, 0.2501, 0.3538], ["Sn", "4j", 0.5, 0, 0.324], ["Ge", "2b", 0, 0.5, 0.5]], "relaxed_in": "r²SCAN", "starting_structure": "a calculated one from the Alexandria database"}, "ground_state": {"method": "r²SCAN", "program": "dft", "energy_above_hull_meV_per_atom": 94, "band_gap_eV": 0.0, "band_gap_with_spin_orbit_eV": 0.0, "magnetic_order": "none"}, "notes_on_the_results": {"notes": ["HSE06 with spin–orbit coupling wasn't run, since so plain a metal would have no gap with it either."]}, "run_times": {"this_property": ["HSE06 single point with band energies (11 atoms, 135 k-points, bands at 9 k-points): 1.8 min on 16 vCPUs (Intel Xeon)."]}}